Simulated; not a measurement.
{"formula": "Cs2OsF6", "space_group": "I4/mmm", "property": "relaxed structure and formation energy", "method": {"name": "r²SCAN", "program": "dft", "known_error": "On oxides and halides in our tests, it missed measured formation enthalpies by 0.07 eV per atom and volumes by 1% on average. Its competing phases and elements may have used any of our builds. Put on one zero, their energies agreed within 0.13 meV per atom in nine of ten, but about one magnetic run in fifty ended in another state."}, "notes": ["A learned potential took the relaxation's first steps, and DFT finished it. No distortion of lower symmetry was looked for, except any that an order of spins or orbitals brings, so the crystal may be unstable against one.", "The values with spin–orbit coupling rest on a further run, with no atom moved and the spins started along c. All the others leave it out.", "The hull is built from a list of measured and predicted phases of these elements, in the same method. Most of those were relaxed by a learned potential and then loosely by DFT, which in a few left the potential's cell as it was.", "In our tests the cohesive energies of 22 transition metals missed by 0.4 eV per atom on average, and a compound carries its elements' errors in proportion.", "A label such as F1 counts that element's sites, in the structure's order.", "The formation energy is relative to bcc Cs, hcp Os and F₂ molecules.", "Its gap is called direct or indirect in the zone of the magnetic cell, which is twice as large as the crystal's primitive cell and folds its bands.", "With spin–orbit coupling a gap in r²SCAN is usually too narrow, so it needn't be nearer the real one than the gap without.", "The magnetic orders were compared without spin–orbit coupling, which is strong on Os, and can change which is lowest.", "r²SCAN can choose the wrong magnetic order, or give one to a crystal that really has none."], "caution": "Some of these results are doubtful; see the notes after them.", "structure": {"cell": {"a": 6.538, "c": 8.697}, "sites": [["Cs", "4d", 0, 0.5, 0.25], ["Os", "2a", 0, 0, 0], ["F", "4e", 0, 0, 0.2197], ["F", "8h", 0.2136, 0.2136, 0]], "relaxed_in": "r²SCAN", "before_relaxation": {"source": "a calculated one from the Alexandria database", "space_group": "Fm-3m", "cell": {"a": 9.227}, "sites": [["Cs", "8c", 0.25, 0.25, 0.25], ["Os", "4a", 0, 0, 0], ["F", "24e", 0.2144, 0, 0]]}}, "values": {"formation_energy_eV_per_atom": -2.531, "energy_above_hull_meV_per_atom": 7, "cohesive_energy_eV_per_atom": 4.17, "band_gap_eV": 0.77, "gap_is_direct": true, "least_direct_gap_eV": 0.77, "density_g_per_cm3": 5.09, "volume_Å3_per_atom": 20.65, "magnetic_order": "antiferromagnetic", "kind_of_order_is_decided_in_this_method": false, "net_moment_μB_per_formula_unit": 0.0, "formation_energy_with_spin_orbit_eV_per_atom": -2.524, "band_gap_with_spin_orbit_eV": 0.39, "dimensions_of_bonding": 3, "is_polar": false, "nearest_neighbours_Å": {"Os–F": 1.91, "Cs–F": 3.19}, "neighbours": {"Cs": "12 F (8 at 3.19 and 4 at 3.28 Å) [distorted CsF₁₂ cuboctahedron]", "Os": "6 F (2 at 1.91 and 4 at 1.97 Å) [OsF₆ octahedron]", "F1": "1 Os at 1.91 Å and 4 Cs at 3.28 Å", "F2": "1 Os at 1.97 Å and 4 Cs at 3.19 Å"}, "shortest_distances_of_other_pairs_Å": {"Cs–Os": 3.93}, "lowest_mixture_of_other_formulas": [{"formula": "Cs3OsF7", "space_group": "P4/mbm", "share_of_atoms": 0.667, "formation_energy_eV_per_atom": -2.595, "structure_is_from": "Alexandria"}, {"formula": "CsOsF6", "space_group": "R-3", "share_of_atoms": 0.323, "formation_energy_eV_per_atom": -2.431, "structure_is_by_analogy": true}, {"formula": "Os", "share_of_atoms": 0.01}], "energy_above_that_mixture_meV_per_atom": -15}, "notes_on_the_results": {"notes": ["The crystal's relaxation began in space group Fm-3m with 9 atoms in the primitive cell, and didn't keep that symmetry.", "The crystal lies 7 meV per atom above another structure of this formula, one built by analogy with a form of Cs₂ReF₆, in space group P-3m1. That structure has a formation energy of −2.537 eV per atom and 19.0 Å³ per atom, and is listed with 9 atoms in its primitive cell. On its own mesh of k-points, that structure's gap is 0.7 eV in r²SCAN (a full calculation may find another magnetic order, and a gap that differs by about 1 eV).", "The magnetic order is undecided, since the lowest states are too close to rank with confidence.", "Without a U, the gap in r²SCAN of a compound with moments on an open d shell can be several times too narrow.", "By the formula's charges, its Os has four 5d electrons, and in an octahedron spin–orbit coupling usually leaves such an ion with no moment (J = 0). So the real crystal may well have no moments on Os, and no order of them. In our tests K₂OsBr₆ and Ba₂YIrO₆ kept their moments even with the coupling, though both are really non-magnetic (Warzanowski et al., doi:10.1103/PhysRevB.108.125120, 2023; and Hammerath et al., arXiv:1707.06027, 2017)."]}, "run_times": {"relaxation_and_ground_state": ["The learned potential PET-MAD, first guess at the structure, which DFT may not use (9 atoms): 8 s on 4 vCPUs (AMD EPYC).", "r²SCAN single point, 9 runs (spin-polarised): from 10 s (9 atoms, 128 k-points, light settings) to 54 s (18 atoms, 64 k-points, light settings) on 4 vCPUs (Intel Xeon), summing to 3.1 min.", "r²SCAN relaxation (9 atoms, 6×6×6 k-mesh, spin-polarised, 3 steps): 7 s on 16 vCPUs (AMD EPYC).", "r²SCAN single point, 8 runs: from 6 s (9 atoms, 5×5×5 k-mesh, light settings) to 43 s (18 atoms, 96 k-points, spin-polarised) on 4 vCPUs (Intel Xeon), summing to 2.7 min.", "r²SCAN single point, 2 runs (36 atoms, spin-polarised): 50 s (64 k-points, light settings) and 64 s (72 k-points) on 16 vCPUs (Intel Xeon).", "r²SCAN relaxation, 3 runs (spin-polarised): from 14 s (9 atoms, 5×5×5 k-mesh, 7 steps) to 2.9 min (36 atoms, 36 k-points, 13 steps) on 16 vCPUs (Intel Xeon), summing to 3.4 min.", "r²SCAN single point with band energies, 3 runs (18 atoms, spin-polarised): from 9 s (36 k-points, bands at 12 k-points) to 33 s (96 k-points, bands at 59 k-points) on 16 vCPUs (Intel Xeon), summing to 61 s.", "r²SCAN+SOC single point with band energies, 2 runs (18 atoms, 36 k-points): 22 s (bands at 12 k-points) and 31 s (with a search for the band edges over many further k-points) on 16 vCPUs (Intel Xeon).", "Together these used 2.4 vCPU-hours."]}}